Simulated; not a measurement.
{"formula": "TlAgHfSeS2", "space_group": "P2_1/m", "property": "electric field gradients and quadrupole couplings", "method": {"name": "r²SCAN", "program": "dft", "known_error": "In our tests on 74 crystals, 83 quadrupole couplings of various elements lay typically 10% from the measured ones, and within 25% four times in five, though small ones can be far off."}, "notes": ["The gradients are for atoms at rest. Vzz is the tensor's principal value of largest size. A coupling is the size of eQVzz/h, for the isotope's tabulated quadrupole moment Q (Stone, IAEA, INDC(NDS)-0833, 2021). A site's number counts its element's sites in the structure's order.", "Spin–orbit coupling is left out, which can move the gradients at and beside Tl and Hf. In our tests it moved some heavy elements' by next to nothing, and Bi's in Bi₂Se₃ by over half.", "We haven't compared a gradient at Tl with measurement, so the known error doesn't cover it.", "The remaining notes are on the crystal's structure and ground state.", "r²SCAN puts Cu's and Ag's filled d levels too high, so such a compound's gap is typically 0.6 to 1.1 eV too narrow, and can close."], "caution": "Some of these results are doubtful; see the notes after them.", "values": {"sites": {"Tl": {"Vzz_1e21_V_per_m2": -6.65, "asymmetry": 0.61}, "Ag": {"Vzz_1e21_V_per_m2": -1.82, "asymmetry": 0.86}, "Hf": {"Vzz_1e21_V_per_m2": 8.95, "asymmetry": 0.72, "isotope": "177Hf", "quadrupole_coupling_size_MHz": 729, "highest_NQR_line_MHz": 148}, "Se": {"Vzz_1e21_V_per_m2": 15.3, "asymmetry": 0.28}, "S1": {"Vzz_1e21_V_per_m2": 4.85, "asymmetry": 0.49, "Vzz_axis": "at 12° to its shortest bond (to Ag)", "isotope": "33S", "quadrupole_coupling_size_MHz": 8.14, "highest_NQR_line_MHz": 4.23}, "S2": {"Vzz_1e21_V_per_m2": -1.46, "asymmetry": 0.98, "isotope": "33S", "quadrupole_coupling_size_MHz": 2.45, "highest_NQR_line_MHz": 1.4}}}, "structure": {"cell": {"a": 8.354, "b": 3.815, "c": 9.564, "beta": 108.35}, "sites": [["Tl", "2e", 0.2647, 0.25, 0.232], ["Ag", "2e", 0.4368, 0.25, 0.8897], ["Hf", "2e", 0.8193, 0.25, 0.3502], ["Se", "2e", 0.7721, 0.25, 0.0632], ["S", "2e", 0.3711, 0.25, 0.6166], ["S", "2e", 0.9613, 0.25, 0.6331]], "relaxed_in": "r²SCAN", "starting_structure": "a calculated one from the Open Quantum Materials Database"}, "ground_state": {"method": "r²SCAN", "program": "dft", "energy_above_hull_meV_per_atom": 14, "magnetic_order": "none"}, "notes_on_the_results": {"notes": ["By Löwdin's projections, S1's p orbital along the axis of Vzz holds 1.53 electrons, and the two across it 1.59 each on average; S2's p orbital along the axis of Vzz holds 1.58 electrons, and the two across it 1.56 each on average. These counts move charge from anions to cations, so they compare only between sites with like neighbours, and to about 0.03 electron. In our tests an imbalance of under 0.2 electron followed the gradient poorly.", "Where the asymmetry is near 1, Vzz's sign and axis say little."]}, "run_times": {"this_property": ["r²SCAN single point with electric field gradients (12 atoms, 140 k-points): 37 s on 4 vCPUs (Intel Xeon).", "r²SCAN single point (12 atoms, 140 k-points): 45 s on 4 vCPUs (Intel Xeon).", "Together these used 5.5 vCPU-minutes."]}}